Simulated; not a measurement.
{"formula": "TlCl", "space_group": "Pm-3m", "property": "an insulator's gap by self-consistent GW, with excitons in the screening", "method": {"name": "QSGW with the vertex, starting from the crystal as relaxed in r²SCAN+rVV10", "program": "VASP 6.6.1; our DFT code", "as_run": ["QSGW with the vertex, by VASP on top of our DFT code's G₀W₀, on the structure that r²SCAN+rVV10 relaxed in our DFT code, without spin–orbit coupling or phonons. Starting from HSE06, the levels and orbitals are iterated in both G and the screening, first plainly and then with the attraction between electrons and holes in the screening."], "by_quantity": ["band gap, least direct gap: QSGW with the vertex"], "in_general": "Quasiparticle self-consistent GW, with a vertex that adds the attraction between electrons and holes to its screening, and so removes most of plain QSGW's excess. A like method missed measured gaps by 0.3 eV on average over 101 crystals (Großmann and colleagues, 2025). Spin–orbit coupling and phonons, which both narrow gaps, are left out. Our DFT code calculates the first step and VASP the further cycles. Our own scripts extrapolate the first step in plane waves and k-points, add the cycles' change, corrected for their coarse mesh, and interpolate onto denser bands."}, "notes": ["QSGW with the vertex, by VASP on top of our DFT code's G₀W₀, on the structure that r²SCAN+rVV10 relaxed in our DFT code, without spin–orbit coupling or phonons. Starting from HSE06, the levels and orbitals are iterated in both G and the screening, first plainly and then with the attraction between electrons and holes in the screening.", "The attraction between electrons and holes makes the electrons screen more strongly, and that is what narrows the gap.", "Spin–orbit coupling on Tl can narrow the gap by tenths of an eV or more where its p or d states form a band edge, above all a degenerate one."], "caution": "Some of these results are doubtful; see the notes after them.", "values": {"band_gap_by_QSGW_with_the_vertex_in_eV": 3.91, "least_direct_gap_by_QSGW_with_the_vertex_in_eV": 3.91}, "structure": {"cell": {"a": 3.794}, "sites": [["Tl", "1a", 0, 0, 0], ["Cl", "1b", 0.5, 0.5, 0.5]], "relaxed_in": "r²SCAN+rVV10", "starting_structure": "a measured one from the Crystallography Open Database"}, "notes_on_the_results": {"notes": ["Band gap by QSGW with the vertex: 3.91 eV, direct, at X.", "Between the two edge states HSE06 gives a gap of 2.73 eV, one step of GW from it gives 3.77, QSGW gives 4.28 and QSGW with the vertex gives 3.91."], "on_the_method": {"caveats": ["The vertex's step is from 16 k-points, with 10 filled bands and 62 empty ones. The numerical error is about ±0.13 eV, its largest part from interpolating between the mesh's k-points."], "uncertainty_of_the_calculation": {"band gap": "0.13 eV"}}}, "run_times": {"this_calculation": ["Our DFT code, G₀W₀@HSE06 quasiparticle energies with their ground state, 2 runs (2 atoms, 134 bands, 100 eV screening cutoff): 3.3 min (4×4×4 k-mesh) and 5.6 min (128 k-points) on 4 vCPUs (Intel Xeon).", "Our DFT code, G₀W₀@r²SCAN quasiparticle energies with their ground state, 4 runs (2 atoms, 2×2×2 k-mesh): from 12 s (134 bands, 100 eV screening cutoff) to 8.2 min (1,006 bands, 400 eV screening cutoff) on 4 vCPUs (Intel Xeon), summing to 17 min.", "Our DFT code, r²SCAN+rVV10 single point with band energies (2 atoms, 256 k-points, bands at 10 k-points): 12 s on 4 vCPUs (Intel Xeon)."]}}